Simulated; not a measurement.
{"formula": "Mn2CoNi2PtAl2", "space_group": "P-4m2", "property": "electric field gradients and quadrupole couplings", "method": {"name": "r²SCAN", "program": "dft", "known_error": "In our tests on 74 crystals, none a known magnet or with a U, 83 quadrupole couplings lay typically 10% from the measured ones, but small ones can be far off, and in four salts with nearly degenerate d orbitals Fe's Mössbauer splittings were mostly 1.6 to 3 times too large."}, "notes": ["Spin–orbit coupling is left out, which can move the gradients at and beside Pt. In our tests it moved some heavy elements' by next to nothing, and Bi's in Bi₂Se₃ by over half.", "The gradients are those of the magnetic state, whose order, uneven filling of the orbitals or slight distortion can give a site a gradient or an asymmetry that the structure's symmetry forbids.", "The remaining notes are on the crystal's structure and ground state.", "r²SCAN puts the magnetic metals Cr, Fe and Co too low in energy beside many of their compounds, so one that has been made can seem unstable, most of all where that element is among its competing phases.", "r²SCAN can give a metal moments that are too large, or that the real one lacks, and can choose the wrong order."], "caution": "Some of these results are doubtful; see the notes after them.", "values": {"sites": null}, "structure": {"cell": {"a": 4.088, "c": 6.059}, "sites": [["Mn", "2g", 0, 0.5, 0.2332], ["Co", "1a", 0, 0, 0], ["Ni", "1b", 0.5, 0.5, 0], ["Ni", "1d", 0, 0, 0.5], ["Pt", "1c", 0.5, 0.5, 0.5], ["Al", "2g", 0, 0.5, 0.7611]], "relaxed_in": "r²SCAN", "starting_structure": "a calculated one from the Open Quantum Materials Database"}, "ground_state": {"method": "r²SCAN", "program": "dft", "energy_above_hull_meV_per_atom": 6, "magnetic_order": "ferromagnetic"}, "notes_on_the_results": {"notes": ["The gradients are for atoms at rest. Vzz is the tensor's principal value of largest size, in 10²¹ V/m², and η its asymmetry. A site's number counts its element's sites in the structure's order. None is given as a value, since a gradient at Pt didn't settle.", "The gradient at Pt didn't settle, since its Vzz of about +0.48 changes by 0.14 on a coarser mesh of k-points.", "Vzz at other sites: Mn +0.72, Co +1.82, Ni1 −0.94, Ni2 +0.35, Al −0.25 (with η = 0.88, so of unsure sign).", "At another element's site that isn't called unsure, a coarser mesh of k-points may change the gradient by up to a quarter, or by 0.04 × 10²¹ V/m² where it is small."]}, "run_times": {"this_property": ["r²SCAN single point with electric field gradients, 2 runs (8 atoms, spin-polarised, 800 eV cutoff): 1.9 min (1,792 k-points) and 2.9 min (3,920 k-points) on 16 vCPUs (AMD EPYC)."]}}